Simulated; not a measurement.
{"formula": "ScV6Sn4", "space_group": "R-3m", "property": "electron–phonon coupling and superconductivity", "method": {"name": "An attempt at harmonic phonons and their coupling to the electrons by linear response in r²SCAN, without spin–orbit coupling, and then at the isotropic Eliashberg equations, with an assumed μ* of 0.13, the conventional value (arXiv:cond-mat/9604124), which we take at the phonons' root mean square energy", "program": "dft", "known_error": "In our tests on 39 superconductors it gave 0.3 to 5.5 times the measured transition temperature, and typically 1.3 times, on 20 its λ was typically 1.5 times the value inferred from experiment, and a few metals that hardly superconduct, or don't, got transitions of up to 12 K."}, "notes": ["Spin fluctuations are left out, and if they are strong here they would lower the transition, or remove it.", "In our test, V and two compounds of Ni got three to five times their measured transitions, and other crystals that are rich in V, Cr or Ni may too.", "The remaining notes are on the crystal's structure and ground state.", "r²SCAN can give a metal moments that are too large, or that the real one lacks, and can choose the wrong order."], "caution": "Some of these results are doubtful; see the notes after them.", "structure": {"cell": {"a": 5.529, "c": 21.794}, "sites": [["Sc", "3a", 0, 0, 0], ["V", "18h", 0.1524, 0.8476, 0.4399], ["Sn", "6c", 0, 0, 0.1284], ["Sn", "6c", 0, 0, 0.3295]], "relaxed_in": "r²SCAN", "starting_structure": "a calculated one from the Open Quantum Materials Database"}, "values": {"electron_phonon_coupling_lambda": null, "superconducting_temperature_K": null}, "ground_state": {"method": "r²SCAN", "program": "dft", "energy_above_hull_meV_per_atom": 31, "magnetic_order": "antiferromagnetic"}, "notes_on_the_results": {"notes": ["No value is given. The ground state has moments, which a run in PBEsol didn't keep, and this calculation is of the crystal without them.", "The run's numbers follow all the same. They may be far off.", "The DFT code relaxed the crystal again in r²SCAN, where its volume is 1.7% smaller. Linear response gave its harmonic phonons and their coupling to the electrons, on a mesh that stands for a supercell 15 Å wide. The electrons' smearing of 0.4 eV, with which the phonons were calculated, can hide a weak charge-density wave. For the sums over the Fermi surface, the phonons and their coupling were interpolated onto a much denser mesh.", "Coupling: λ = 0.70, with 0.71 states per eV per atom at r²SCAN's Fermi level. The density of states is averaged over much less than 0.1 eV, and a mean over that range differs from it. The phonons that couple have a logarithmic mean of 16.2 meV and a root mean square of 20.8 meV, so λ⟨ω²⟩ = 301 meV². That product goes inversely as the mass of the atoms that move, so it weighs light atoms most, and compares the strength of scattering only between crystals of like masses. The highest phonon is 37.5 meV.", "Phonons under 15.9 meV give half of λ. By wavevector, the 46% of the zone that couples most strongly gives half. The three lowest of the 33 branches give 27%. By the atoms that move, Sc gives 0.04, V gives 0.35 and Sn gives 0.30.", "Transition: the isotropic Eliashberg equations give 4.4 K with an assumed repulsion of μ* = 0.13 at the phonons' root mean square energy, 6.0 K with 0.10 and 3.1 K with 0.16. McMillan's formula gives 4.9 K, and Allen and Dynes's 5.1 K.", "The anisotropic equations, which let the gap vary over the Fermi surface as it can in a clean crystal, and follow the density of states away from the Fermi level, give 4.8 K. At a quarter of that temperature, the middle 90% of the states at the Fermi level have gaps of 0.53 to 0.87 meV, a spread of 46% of their mean.", "The coupling makes the electrons 1 + λ = 1.70 times as heavy, and with that their heat capacity over the temperature is γ = 31.38 mJ/(mol K²) per formula unit. The bands alone give a plasma energy of E = 2.5 eV and a Fermi speed of v = 0.24 × 10⁶ m/s, in the mean over directions. Without defects, the London penetration depth is then ħc√(1 + λ)/E = 105 nm. Mitrović's fit gives a superconducting gap of Δ = 0.687 meV for the isotropic transition, and so a coherence length of ħv/(πΔ(1 + λ)) = 42.4 nm.", "With an eighth of the points on the mesh for the Fermi surface, λ comes out 1% lower, and the transition 0.1 K lower. The full mesh's density of states is within 3% of the converged one. The phonons' own mesh wasn't refined. At q = (0, 0, 1.5) and q = (0.5, 0, 0.5) in the reciprocal axes of the cell that is given, where a distortion would double the primitive cell, the phonons are merely interpolated, so an instability there could be missed.", "The remaining notes are on the crystal's structure and ground state.", "In its magnetic order, a distortion strains the crystal by up to 1.1% and shifts atoms by up to 0.08 Å, which is averaged out in the structure that is given."]}, "run_times": {"this_property": ["r²SCAN single point, 2 runs (11 atoms): 10 s (4×4×4 k-mesh) and 21 s (500 k-points) on 4 vCPUs (Intel Xeon).", "r²SCAN relaxation (11 atoms, 196 k-points, 7 steps): 8 s on 16 vCPUs (AMD EPYC).", "r²SCAN DFPT electron–phonon coupling with its ground state, Boltzmann resistivity and Eliashberg equations (11 atoms, 128 k-points, 16-point q-mesh, 3,456-point fine k- and q-mesh): 26 min on 60 vCPUs (Intel Xeon).", "Together these used 26 vCPU-hours."]}}